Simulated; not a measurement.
{"formula": "Sr2V2O7", "space_group": "P-1", "property": "Bader charges", "method": {"name": "r²SCAN, with Bader's analysis of the density", "program": "our DFT code", "known_error": "In our tests on over 100 crystals, our DFT code's and VASP's mean charges of an element differed by 0.01 e in the median, and by about 0.3 e at most, in perchlorates, where our DFT code's match a calculation with all the electrons."}, "notes": ["Sites are numbered by element in the order of the structure's list, and are given only where an element's atoms differ by 0.05 e or more.", "A Bader charge is not an oxidation state: in a salt it's usually smaller, and in an alloy it also counts how the atoms share the space.", "Our own script averages the atoms' charges, and gives any maximum of the density on a bond between two like atoms of a non-metal or metalloid to those atoms.", "The remaining notes are on the crystal's structure and ground state.", "In our tests on thirteen oxides of pentavalent V, the gap in r²SCAN was from 13% narrower than the measured one to 30% wider, and more often wider."], "values": {"mean_charges_e": {"Sr": 1.69, "V": 2.23, "O": -1.12}, "charges_of_unlike_sites_e": {"O1": -1.14, "O2": -1.09, "O3": -1.04, "O4": -1.17, "O5": -1.11, "O6": -1.13, "O7": -1.06, "O8": -1.16, "O9": -1.18, "O10": -1.17, "O11": -1.08, "O12": -1.09, "O13": -1.15, "O14": -1.08}, "mean_basin_volumes_Å3": {"Sr": 16.9, "V": 7.5, "O": 15.9}}, "structure": {"cell": {"a": 7.051, "b": 7.098, "c": 12.981, "alpha": 99.21, "beta": 93.59, "gamma": 90.84}, "sites": [["Sr", "2i", 0.0751, 0.3419, 0.3444], ["Sr", "2i", 0.2469, 0.7335, 0.1536], ["Sr", "2i", 0.329, 0.2857, 0.6389], ["Sr", "2i", 0.3656, 0.874, 0.862], ["V", "2i", 0.1581, 0.8188, 0.4172], ["V", "2i", 0.1649, 0.196, 0.0891], ["V", "2i", 0.2205, 0.3987, 0.8909], ["V", "2i", 0.4453, 0.802, 0.6132], ["O", "2i", 0.0088, 0.3266, 0.5455], ["O", "2i", 0.0075, 0.8715, 0.8407], ["O", "2i", 0.0495, 0.9711, 0.3505], ["O", "2i", 0.0732, 0.2826, 0.9722], ["O", "2i", 0.0742, 0.4341, 0.7887], ["O", "2i", 0.3004, 0.6747, 0.3405], ["O", "2i", 0.3013, 0.3628, 0.1651], ["O", "2i", 0.3025, 0.6585, 0.6705], ["O", "2i", 0.3042, 0.9362, 0.5304], ["O", "2i", 0.3089, 0.0091, 0.0534], ["O", "2i", 0.3132, 0.6032, 0.9575], ["O", "2i", 0.3842, 0.3183, 0.4508], ["O", "2i", 0.3914, 0.2525, 0.8405], ["O", "2i", 0.4587, 0.034, 0.2901]], "relaxed_in": "r²SCAN", "starting_structure": "a calculated one from the Materials Project"}, "ground_state": {"method": "r²SCAN", "program": "our DFT code", "energy_above_hull_meV_per_atom": 0, "magnetic_order": "none"}, "run_times": {"this_property": ["Our DFT code, r²SCAN single point with Bader charges (44 atoms, 72 k-points): 44 s on 16 vCPUs (AMD EPYC)."]}}